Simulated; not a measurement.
{"formula": "Zr2Fe12P7", "space_group": "P-6", "property": "relaxed structure and formation energy", "method": {"name": "r²SCAN", "program": "dft", "known_error": "On magnetic metals in our tests, it missed measured formation enthalpies by 0.08 eV per atom and volumes by 2% on average. Its competing phases and elements may have used any of our builds. Put on one zero, their energies agreed within 0.13 meV per atom in nine of ten, but about one magnetic run in fifty ended in another state."}, "notes": ["A learned potential took the relaxation's first steps, and DFT finished it. No distortion of lower symmetry was looked for, except any that an order of spins or orbitals brings, so the crystal may be unstable against one.", "The hull is built from a list of measured and predicted phases of these elements, in the same method. Most of those were relaxed by a learned potential and then loosely by DFT, which in a few left the potential's cell as it was.", "In our tests the cohesive energies of 22 transition metals missed by 0.4 eV per atom on average, and a compound carries its elements' errors in proportion.", "The states at the Fermi level are averaged over about 0.1 eV.", "A label such as Zr1 counts that element's sites, in the structure's order.", "The formation energy is relative to ω-Zr (lower in r²SCAN than its usual form), ferromagnetic bcc Fe and black P (measured enthalpies usually start from red P or else from white P, which lies higher).", "Our list of phases has no other structure of this formula, so none was compared.", "r²SCAN puts the magnetic metals Cr, Fe and Co too low in energy beside many of their compounds, so one that has been made can seem unstable, most of all where that element is among its competing phases. In our tests, the formation energies of CoSb, Co₂P, Zr₂Co, HfCo₂, FeGe, FeSi and Cr₃Si lay about 0.1 to 0.2 eV per atom above measured ones, but those of Pt's alloys with Cr or Fe (CrPt₃, FePt, FePt₃ and Fe₃Pt) lay about as far below.", "r²SCAN can give a metal moments that are too large, or that the real one lacks, and can choose the wrong order."], "caution": "Some of these results are doubtful; see the notes after them.", "values": {"formation_energy_eV_per_atom": -0.557, "energy_above_hull_meV_per_atom": 9, "cohesive_energy_eV_per_atom": 4.89, "band_gap_eV": 0.0, "states_at_fermi_level_per_eV_per_atom": 0.26, "unenhanced_sommerfeld_coefficient_mJ_per_K2_per_mol_of_atoms": 0.61, "density_g_per_cm3": 7.21, "volume_Å3_per_atom": 11.73, "magnetic_order": "antiferromagnetic", "kind_of_order_is_decided_in_this_method": false, "net_moment_μB_per_formula_unit": 0.0, "dimensions_of_bonding": 3, "is_polar": false, "nearest_neighbours_Å": {"Fe–P": 2.16, "Zr–P": 2.77}, "neighbours": {"Zr1": "6 P at 2.79 Å, 12 Fe (6 at 2.94, 3 at 2.96 and 3 at 3.16 Å) and 2 Zr at 3.64 Å [ZrP₆ trigonal prism; 3 more P at 3.63 Å]", "Zr2": "6 P at 2.77 Å and 9 Fe (6 at 2.92 and 3 at 3.04 Å) [ZrP₆ trigonal prism; 3 more P at 3.71 Å]", "Fe1 and Fe3": "4 P at 2.19 to 2.31 Å, 5 Fe at 2.39 to 2.73 Å and 3 Zr at 2.92 to 3.16 Å [FeP₄ tetrahedron, angles 104 to 115°]", "Fe2": "4 P (1 at 2.16, 1 at 2.20 and 2 at 2.26 Å), 7 Fe at 2.39 to 2.68 Å and 1 Zr at 2.96 Å [FeP₄ tetrahedron, angles 99 to 114°]", "Fe4": "5 P (1 at 2.30, 2 at 2.46 and 2 at 2.57 Å) and 9 Fe at 2.60 to 2.87 Å [1 more P at 3.28 Å]", "P1": "9 Fe (3 at 2.16 and 6 at 2.46 Å) [PFe₉ tricapped trigonal prism]", "P2": "7 Fe (5 at 2.19 to 2.25 and 2 at 2.57 Å) and 2 Zr at 2.77 Å", "P3": "7 Fe at 2.19 to 2.31 Å and 2 Zr at 2.79 Å"}, "lowest_mixture_of_other_formulas": [{"formula": "ZrFe5P3", "space_group": "P2_1/m", "share_of_atoms": 0.857, "formation_energy_eV_per_atom": -0.606, "structure_is_from": "our own calculations"}, {"formula": "Fe3P", "space_group": "I-4", "share_of_atoms": 0.095, "formation_energy_eV_per_atom": -0.264, "structure_is_from": "the Materials Project"}, {"formula": "FeP", "space_group": "Pnma", "share_of_atoms": 0.048, "formation_energy_eV_per_atom": -0.45, "structure_is_from": "the Materials Project"}], "energy_above_that_mixture_meV_per_atom": 9}, "measured": ["Measured at an unlisted temperature: a = 9.000 Å and c = 3.592 Å (Monatshefte für Chemie 99, 557, 1968; COD 1537324). The relaxed volume is 2.2% smaller. In the measured cell, the relaxed fractional coordinates put every atom within 0.08 Å of its measured place.", "Measured: volume 12.00 Å³/atom (diffraction)."], "structure": {"cell": {"a": 8.845, "c": 3.637}, "sites": [["Zr", "1a", 0, 0, 0], ["Zr", "1d", "1/3", "2/3", 0.5], ["Fe", "3j", 0.0919, 0.3937, 0], ["Fe", "3j", 0.3859, 0.2105, 0], ["Fe", "3k", 0.052, 0.7687, 0.5], ["Fe", "3k", 0.5472, 0.1178, 0.5], ["P", "1e", "2/3", "1/3", 0], ["P", "3j", 0.0845, 0.6385, 0], ["P", "3k", 0.2574, 0.0431, 0.5]], "relaxed_in": "r²SCAN", "before_relaxation": {"source": "a measured one from the Crystallography Open Database", "space_group": "P-6", "cell": {"a": 9, "c": 3.592}, "sites": [["Zr", "1a", 0, 0, 0], ["Zr", "1d", "1/3", "2/3", 0.5], ["Fe", "3j", 0.0975, 0.3924, 0], ["Fe", "3j", 0.3894, 0.2144, 0], ["Fe", "3k", 0.053, 0.7693, 0.5], ["Fe", "3k", 0.5427, 0.1102, 0.5], ["P", "1e", "2/3", "1/3", 0], ["P", "3j", 0.0829, 0.6293, 0], ["P", "3k", 0.257, 0.0444, 0.5]]}}, "notes_on_the_results": {"notes": ["Through its 6 P, each Zr shares faces with 2 Zr, edges with 12 Fe, and corners with 18 Fe. Through their 4 P, Fe1 and Fe3 each share edges with 3 Zr and 5 Fe, and corners with 2 Zr and 14 Fe (Fe–P–Fe 104 to 144°). Through its 4 P, Fe2 shares edges with 1 Zr and 7 Fe, and corners with 4 Zr and 12 Fe (Fe–P–Fe 107 to 144°). Through its 5 P, Fe4 shares edges with 1 Zr and 11 Fe, and corners with 4 Zr and 12 Fe (Fe–P–Fe 111 to 141°).", "The relaxed crystal is itself among the listed phases, one from the Materials Project, and the Materials Project or the COD lists a sample in its space group.", "The magnetic order is undecided, since the lowest states are too close to rank with confidence."]}, "run_times": {"relaxation_and_ground_state": ["r²SCAN single point, 15 runs (spin-polarised): from 55 s (21 atoms, 275 k-points, light settings) to 12 min (42 atoms, 150 k-points, light settings) on 16 vCPUs (AMD EPYC), summing to 64 min.", "r²SCAN single point, 62 runs (spin-polarised, light settings): from 2.8 min (21 atoms, 275 k-points) to 1.9 h (42 atoms, 216 k-points) on 32 vCPUs, summing to 6.9 h.", "r²SCAN relaxation, 8 runs (spin-polarised): from 31 s (21 atoms, 176 k-points, 3 steps) to 5.4 min (21 atoms, 250 k-points, 15 steps) on 16 vCPUs (AMD EPYC), summing to 20 min.", "r²SCAN single point, 20 runs: from 12 s (21 atoms, 275 k-points, light settings) to 4.2 min (42 atoms, 252 k-points, spin-polarised) on 16 vCPUs, summing to 23 min.", "r²SCAN single point, with its SCF unconverged, 54 runs (spin-polarised, light settings): from 5.2 min (21 atoms, 275 k-points) to 42 min (42 atoms, 216 k-points) on 16 vCPUs, summing to 7.2 h.", "r²SCAN relaxation, with its SCF unconverged (21 atoms, 250 k-points, spin-polarised): 6.0 min on 16 vCPUs (AMD EPYC).", "r²SCAN relaxation (21 atoms, 250 k-points, spin-polarised, 12 steps): 51 min on 32 vCPUs (AMD EPYC).", "r²SCAN single point with band energies (42 atoms, 252 k-points, bands at 154 k-points, spin-polarised): 8.2 min on 16 vCPUs (AMD EPYC).", "Together these used 396 vCPU-hours."]}}